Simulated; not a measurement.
{"formula": "DyAs", "space_group": "Fm-3m", "property": "orbital make-up of the electronic states", "method": {"name": "r²SCAN, with Löwdin's projections of the states", "program": "our DFT code", "known_error": "In our tests on 61 crystals, our DFT code and VASP agreed within 0.05 eV on a centre and 1 point on a share nine times in ten, but another choice of orbitals often changes a share by 10 to 60% of itself, and typically moves a centre by 0.1 eV, or by 0.3 for an early metal's d and 0.7 for a metal's p."}, "notes": ["Our DFT code projects the states on free atoms' orbitals, made orthogonal by Löwdin's method, and our own script averages over energy, so counts and shares are approximate.", "A shell's centre is the mean energy of the middle 80% of its filled states, over all its element's atoms, and its marks are the means around their 10% and 90% points. Its count includes its share of the bonds, so a formally empty shell has one too.", "Energies are from the Fermi level, and states are counted down to −17 eV. A shell may have gaps between its marks, so its centre is a mean and needn't be a level. Weight in a distant band can pull a mark far out, and the centre too.", "Densities of states are of both spins, and are converged to about 5%, except beside narrow peaks and in dips. Those at the Fermi level are averaged over about 0.1 eV, so beside a steep edge they take in its tail.", "The rest of the states lies in shells that aren't named, such as most elements' outer s, or in no orbital, as between the atoms. Most metals' empty p shells aren't projected on, so their neighbours' counts and shares take in part of that weight.", "The d shell of Dy is wide enough to take in part of the neighbours' states, so its weight in the filled states and at the Fermi level can be too high.", "The remaining notes are on the crystal's structure and ground state.", "Dy is calculated as trivalent, with its 4f electrons held in the core, so their moment and levels are left out. Its PAW file is pslibrary's, regenerated with an added f projector that was set by agreement with VASP."], "structure": {"cell": {"a": 5.803}, "sites": [["Dy", "4a", 0, 0, 0], ["As", "4b", 0.5, 0.5, 0.5]], "relaxed_in": "r²SCAN", "starting_structure": "a measured one from the Crystallography Open Database"}, "values": {"filled_shells": {"Dy 5d": {"electrons_per_atom": 2.0, "centre_eV": null, "lower_mark_eV": null, "upper_mark_eV": -1.3}, "As 4s": {"electrons_per_atom": 1.5, "centre_eV": -10.37, "lower_mark_eV": -10.8, "upper_mark_eV": -9.7}, "As 4p": {"electrons_per_atom": 3.9, "centre_eV": -2.29, "lower_mark_eV": -3.7, "upper_mark_eV": -1.2}}, "states_at_the_fermi_level_per_eV_per_atom": 0.083, "mean_states_per_eV_per_atom_in_ranges_from_the_fermi_level": {"−1.5 to 0 eV": 0.34, "−0.3 to 0 eV": 0.077, "0 to 0.3 eV": 0.083, "0 to 1.5 eV": 0.17}, "shares_at_the_fermi_level_percent": {"Dy 5d": 51, "As 4p": 46, "the rest": 2}, "states_at_the_fermi_level_per_eV_per_atom_of_its_element": {"Dy 5d": 0.085, "As 4s": 0.0, "As 4p": 0.077}}, "ground_state": {"method": "r²SCAN", "program": "our DFT code", "energy_above_hull_meV_per_atom": 0, "magnetic_order_without_4f_moments": "none"}, "notes_on_the_results": {"notes": ["Part of Dy 5d lies far down, among the s bands, which pull its lower mark down to −9.2 eV, and can pull its centre too, which comes out at −2.87 eV, so neither is given as a value.", "Within 1.5 eV of the Fermi level the density of states, per eV and atom and averaged over about 0.1 eV, is highest (0.87) at the lower end of that range. Within 1.5 eV of the Fermi level it is lowest (0.076) at −0.15 eV."]}, "run_times": {"this_property": ["Our DFT code, r²SCAN single point with density of states (2 atoms, 11×11×11 k-mesh, 20×20×20 k-mesh for the density of states): 7 s on 4 vCPUs (AMD EPYC)."]}}